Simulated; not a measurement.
{"material": "amorphous Ge₂₅Sb₁₅Te₆₀", "family": "infrared chalcogenide glasses", "design": {"base": "Te", "second": "Sb", "second_percent": 15, "third": "Ge", "third_percent": 25, "fourth": null, "fourth_percent": 0}, "nominal_atomic_percent": {"Ge": 25.0, "Sb": 15.0, "Te": 60.0}, "method": "A learned potential (a NEP) cooled 6 melts of about 101 atoms (starting temperature 1200 K) at 0.7 to 2.1 K/ps, under 0.3 GPa, and another, PET-MAD, annealed them. r²SCAN+rVV10 then relaxed each glass's atoms and volume at 0 K. The melts were cooled under a load, which was chosen to bring six trial glasses near their measured densities. So fast a quench leaves more disorder than a real glass has, and the composition may really crystallise or unmix. The cells were relaxed in r²SCAN+rVV10 at one k-point, without spin, first by VASP and then more tightly by our DFT code, which moved a cell's atoms by up to 0.74 Å. The density, the neighbours, the spectrum and HSE06's levels are our DFT code's, of the cells as it left them. The moduli, the formation energy and any dielectric constant are VASP's, of the cells as VASP had left them. A cell counts as relaxed if no force is over 0.15 eV/Å. A learned potential proposes how the ions follow a strain or a field, and directions in which it slides are pinned. That can leave one cell's modulus a fifth too high. The moduli are Voigt's averages, an upper bound. Neighbours are counted within 0.4 Å of the sum of their covalent radii but not across four-membered rings, and their means are over the atoms. The mean bond length averages each kind of bond's median. The formation energy is from the elements' crystals and molecules, whose runs had their own cutoff and k-meshes, with no correction. The electrons' responses are plain r²SCAN's. The spectrum is our DFT code's, of independent electrons on a 2×2×2 mesh, with the empty bands raised by HSE06's shift. Tauc's line is fitted where α is 100,000 to 400,000 per cm. The index is at 1550 nm, from that spectrum alone. The index leaves out the defects' absorption, below the Tauc gap or under 0.25 eV in r²SCAN. A nearly gapless cell's index can be a fifth from the others'. The gap between a cell's HSE06 levels is left out where its gap at Γ in r²SCAN+rVV10 is under 0.25 eV, as such a cell may have a lower state with spin. In plain r²SCAN the mean gap of the cells whose HSE06 gaps are given is 0.56 eV at Γ, but 0.38 eV on the spectrum's mesh, so a gap at Γ can overstate a cell's band gap.", "check_against_measurements": {"summary": "Against measurements on chalcogenide films and glasses, this method's mean error, and its root-mean-square error in a change, were: density 3% low and 4% (32 cases, and 1 with no value); Young's modulus 14% low and 20% (32 cases); index 7% high and 11% (18 cases); dielectric constant κ 4% high and 24% (8 cases, and 2 with no value); Tauc gap 22% low and 29% (27 cases). Over amorphous materials of all sorts, they were 1% high and 2% for 50 bond lengths, and 1% high and 13% for 53 coordination numbers. Between like materials the Tauc gap did no better than predicting no change. There were too few cases to judge dielectric constant κ. No formation energy or thermal conductivity was compared. The check didn't have our DFT code's relaxation, spectra and levels, so the errors with those are untested.", "properties": {"density": {"bar": "met", "least_change_taken_as_resolved": "10%"}, "Young's modulus": {"bar": "missed, with an error in a change of 20%, against a bar of 13% and 44% for predicting no change", "least_change_taken_as_resolved": "22%"}, "refractive index": {"bar": "missed, with an error in a change of 11%, against a bar of 3.5% and 22% for predicting no change", "least_change_taken_as_resolved": "13%"}, "mean bond length": {"bar": "missed, with an error in a change of 2.7% among films, against a bar of 2% and 22% for predicting no change", "least_change_taken_as_resolved": "4%"}, "mean coordination number": {"bar": "missed, with an error in a change of 13% (15% among films), against a bar of 10% and 69% for predicting no change", "least_change_taken_as_resolved": "17%"}}, "failed": {"Tauc gap, between like materials": "an error in a change of 29%, against a bar of 9% and 24% for predicting no change"}}, "caution": "Some of these results are doubtful; see the notes after them.", "density_g_per_cm3": {"mean": 5.594, "standard_error": 0.044, "cells": 5}, "youngs_modulus_gpa": null, "refractive_index": {"mean": 4.689, "standard_error": 0.073, "cells": 5}, "static_dielectric_constant": {"mean": 34.499, "standard_error": 4.011, "cells": 3}, "tauc_gap_ev": {"mean": 0.559, "standard_error": 0.02, "cells": 5}, "mean_coordination": {"mean": 2.734, "standard_error": 0.023, "cells": 5}, "mean_bond_length_angstrom": {"mean": 2.75, "standard_error": 0.011, "cells": 5}, "formation_energy_ev_per_atom": {"mean": 0.033, "standard_error": 0.003, "cells": 5}, "reuss_lower_bound_on_youngs_modulus_gpa": null, "neighbours": {"Ge": {"Ge": {"number": 0.286, "median_distance_angstrom": 2.536}, "Sb": {"number": 0.056, "median_distance_angstrom": 2.712}, "Te": {"number": 3.183, "median_distance_angstrom": 2.67}}, "Sb": {"Ge": {"number": 0.092, "median_distance_angstrom": 2.712}, "Sb": {"number": 0.132, "median_distance_angstrom": 2.924}, "Te": {"number": 3.013, "median_distance_angstrom": 2.884}}, "Te": {"Ge": {"number": 1.328, "median_distance_angstrom": 2.67}, "Sb": {"number": 0.758, "median_distance_angstrom": 2.884}, "Te": {"number": 0.192, "median_distance_angstrom": 2.901}}}, "spectrum": {"note": "Near and below the gap it includes the defect states that so fast a quench leaves. There one cell's transition can dominate, and so coarse a mesh can exaggerate it. Points that those lowest transitions dominate are left out.", "photon_energy_ev": [0.1, 1.1, 1.6, 2.1, 2.6, 3.1, 3.6], "epsilon_2": [0.0, 8.526, 13.543, 16.989, 18.351, 17.162, 15.104]}, "each_cells_hse06_gap_between_levels_at_gamma_ev": [0.858, 0.922, 0.759, null, 0.689], "hse06_shift_of_the_spectrum_ev": 0.271, "each_cells_refractive_index": [4.814, 4.416, 4.745, 4.823, 4.657], "notes_on_the_results": {"why_null": "Values of youngs_modulus_gpa and reuss_lower_bound_on_youngs_modulus_gpa that aren't known to be sound are left out.", "remarks": ["4 of the 6 melts showed Bragg peaks at first, and ended amorphous only when cooled again, faster.", "1 of the 6 melts ended with crystallites or stacked layers, and is left out.", "HSE06's highest filled and lowest empty levels at Γ may be a defect's.", "HSE06's shift is how much further apart it puts the six levels on each side of the gap, on average, than r²SCAN does.", "Tauc's line is fitted to the cells' mean r²SCAN spectrum of independent electrons, raised by HSE06's shift, where α is 100,000 to 400,000 cm⁻¹.", "The cells that have a spectrum have a mean density of 5.594 g/cm³.", "These cells' mean spectrum absorbs at the index's wavelength (α is about 40,000 cm⁻¹), so that figure is the real part."]}, "run_times": ["melt and quench on a learned NEP in LAMMPS, and an anneal on PET-MAD-S 1.6, 6 runs (96 to 104 atoms): 1,135 to 1,583 s each on 4 vCPUs (AMD EPYC).", "r²SCAN+rVV10 relaxation in our DFT code, 5 runs (96 to 104 atoms): 67 to 424 s each on 8 vCPUs (AMD EPYC, Intel Xeon).", "r²SCAN optical spectrum and HSE06 levels in our DFT code, 5 runs (96 to 104 atoms): 120 to 157 s each on 16 vCPUs (AMD EPYC)."]}